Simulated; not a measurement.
{"formula": "Fe8Sn2B3", "space_group": "Pmmn", "property": "Mössbauer parameters", "of": {"nucleus": "119Sn"}, "method": {"name": "r²SCAN", "program": "dft", "known_error": "In our tests its isomer shifts missed 27 measured ones by 0.12 mm/s on average, and its splittings were typically a quarter off, and too large for tin(II)."}, "notes": ["The parameters are for atoms at rest. Velocities are for the γ ray of 23.87 keV. The splitting has the sign of eQVzz, for the excited level's tabulated quadrupole moment Q of −132 mb (Stone, IAEA, INDC(NDS)-0833, 2021).", "The hyperfine field rests on the calculated magnetic order, leaves out its orbital and dipolar parts, and isn't given as a value. At Sb in Pd₂MnSb it was 15% too large (Phys. Rev. C 13, OSTI 7362589).", "The isomer shift is against CaSnO₃ or SnO₂, from the density at the nucleus by a straight line that is fitted to the measured shifts of 27 sites. How well it ranks similar crystals hasn't been tested.", "Spin–orbit coupling is left out, which can move the gradients at and beside Sn. In our tests it moved some heavy elements' by next to nothing, and Bi's in Bi₂Se₃ by over half.", "The gradients are those of the magnetic state, whose order, uneven filling of the orbitals or slight distortion can give a site a gradient or an asymmetry that the structure's symmetry forbids.", "Where the asymmetry is near 1, the signs and Vzz's axis say little.", "The remaining notes are on the crystal's structure and ground state.", "r²SCAN puts the magnetic metals Cr, Fe and Co too low in energy beside many of their compounds, so one that has been made can seem unstable, most of all where that element is among its competing phases. r²SCAN puts grey tin, the reference for Sn, about 0.1 eV per atom too far below white tin, the metal (against the real difference in Mehl et al., arXiv:2010.07168). So a metal's formation energy can be about 0.1 eV too high for each Sn atom, as our fit to measured intermetallics also finds, with a wide scatter. That changes its energy above the hull only where elemental Sn is a competing phase.", "r²SCAN can give a metal moments that are too large, or that the real one lacks, and can choose the wrong order."], "caution": "The crystal's structure or ground state is in some doubt; see the notes after the results.", "structure": {"origin_choice": 2, "cell": {"a": 2.965, "b": 14.987, "c": 6.792}, "sites": [["Fe", "2a", 0.25, 0.25, 0.1332], ["Fe", "2b", 0.25, 0.75, 0.2953], ["Fe", "4e", 0.25, 0.0357, 0.2523], ["Fe", "4e", 0.25, 0.111, 0.6282], ["Fe", "4e", 0.25, 0.664, 0.64], ["Sn", "4e", 0.25, 0.6159, 0.0305], ["B", "2a", 0.25, 0.25, 0.4819], ["B", "4e", 0.25, 0.5301, 0.5301]], "relaxed_in": "r²SCAN", "starting_structure": "a guess, made by putting other elements into a known structure and scaling its cell"}, "values": {"sites": {"Sn": {"isomer_shift_mm_per_s": 1.62, "quadrupole_splitting_mm_per_s": -1.1, "Vzz_1e21_V_per_m2": 11.9, "asymmetry": 0.85, "Vzz_axis": "along a (towards a neighbouring Sn)", "contact_hyperfine_field_T": null}}}, "ground_state": {"method": "r²SCAN", "program": "dft", "energy_above_hull_meV_per_atom": 127, "magnetic_order": "ferromagnetic"}, "notes_on_the_results": {"notes": ["At Sn the calculation gives a contact hyperfine field of +1.9 T, counted as positive along the crystal's net spin moment.", "By Löwdin's projections, Sn's valence shell holds 1.43 s and 3.16 p electrons, of which the p orbital along the axis of Vzz holds 0.91 electrons, and the two across it 1.13 each on average. These counts move charge from anions to cations, so they compare only between sites with like neighbours, and to about 0.03 electron. In our tests such counts followed large changes of a gradient, but not always those of about 10%. In a few test crystals an s electron was worth about +3.6 mm/s of shift, and a p electron −0.4.", "The remaining notes are on the crystal's structure and ground state.", "The crystal's relaxation moved far from the starting structure."]}, "run_times": {"this_property": ["r²SCAN single point with electric field gradients, 2 runs (26 atoms, spin-polarised): 66 s (180 k-points) and 87 s (360 k-points) on 16 vCPUs (AMD EPYC).", "r²SCAN single point (26 atoms, 324 k-points, spin-polarised): 2.3 min on 16 vCPUs (AMD EPYC).", "Together these used 78 vCPU-minutes."]}}